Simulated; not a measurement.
{"formula": "ZnMnTi2O6", "space_group": "R3", "property": "Bader charges", "method": {"name": "r²SCAN+U (U = 1.7 eV on Mn and 1.4 eV on Ti), with Bader's analysis of the density", "program": "our DFT code", "known_error": "In our tests on over 100 crystals, our DFT code's and VASP's mean charges of an element differed by 0.01 e in the median, and by about 0.3 e at most, in perchlorates, where our DFT code's match a calculation with all the electrons."}, "notes": ["A Bader charge is not an oxidation state: in a salt it's usually smaller, and in an alloy it also counts how the atoms share the space.", "Our own script averages the atoms' charges, and gives any maximum of the density on a bond between two like atoms of a non-metal or metalloid to those atoms.", "The remaining notes are on the crystal's structure and ground state.", "In our tests on oxides of divalent Mn or Ni, the gap in r²SCAN with a U was mostly too narrow, by up to 1.8 eV.", "r²SCAN+U can choose the wrong magnetic order, or give one to a crystal that really has none."], "values": {"mean_charges_e": {"Zn": 1.39, "Mn": 1.58, "Ti": 2.35, "O": -1.28}, "mean_basin_volumes_Å3": {"Zn": 9.0, "Mn": 9.7, "Ti": 6.9, "O": 12.3}}, "structure": {"cell": {"a": 5.115, "c": 14.069}, "sites": [["Zn", "3a", 0, 0, 0], ["Mn", "3a", 0, 0, 0.2786], ["Ti", "3a", 0, 0, 0.4914], ["Ti", "3a", 0, 0, 0.7855], ["O", "9b", 0.0153, 0.6481, 0.0602], ["O", "9b", 0.0479, 0.3501, 0.5499]], "relaxed_in": "r²SCAN+U (U = 1.7 eV on Mn and 1.4 eV on Ti)", "starting_structure": "a calculated one from the Materials Project"}, "ground_state": {"method": "r²SCAN+U", "program": "our DFT code", "energy_above_hull_meV_per_atom": 9, "magnetic_order": "antiferromagnetic"}, "run_times": {"this_property": ["Our DFT code, r²SCAN+U single point with Bader charges (20 atoms, 216 k-points, spin-polarised): 90 s on 16 vCPUs (AMD EPYC)."]}}